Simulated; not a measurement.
{"material": "amorphous Si₇₇Zr₂₃ oxide", "nominal_atomic_percent": {"O": 66.67, "Si": 25.67, "Zr": 7.67}, "how_its_cells_were_made": "The learned potential PET-MAD-S 1.6 cooled 6 melts of about 102 atoms (starting temperature 4000 to 4400 K) at 88 to 98 K/ps, with its pressure corrected to DFT's, to 45% of their starting temperature, and then to 300 K in a few ps. VASP, in r²SCAN+rVV10 without spin, then relaxed each glass's atoms and volume at 0 K. Springs kept the hot anions from pairing. So fast a quench leaves more disorder than a real glass has, and the composition may really crystallise or unmix.", "cell": "Number 6 of 6. One cell's values scatter about the glass's.", "atoms_in_the_cell": {"O": 68, "Si": 26, "Zr": 8}, "structure": {"method": "A learned potential's quench, last relaxed in r²SCAN+rVV10 by our DFT code.", "cubic_cell_side_angstrom": 11.135, "positions_angstrom": {"O": [[8.37, 8.03, 1.15], [0.78, 5.31, 3.32], [7.16, 5.09, 7.81], [1.93, 10.02, 3.18], [1.26, 6.44, 7.37], [1.61, 2.63, 0.1], [8.65, 9.06, 7.08], [10.1, 1.28, 10.04], [8.07, 5.9, 5.45], [7.25, 0.75, 4.57], [4.93, 6.21, 8.62], [7.82, 2.85, 6.1], [8.87, 0.58, 6.72], [0.51, 0.84, 1.58], [4.81, 2.51, 2.63], [3.62, 1.6, 7.31], [10.21, 3.19, 7.73], [5.55, 3.68, 0.17], [2.39, 3.83, 6.36], [10.78, 7.63, 9.77], [6.23, 8.36, 7.86], [4.82, 4.95, 6.34], [3.93, 8.75, 4.28], [3.82, 9.11, 1.49], [7.04, 7.01, 3.22], [9.42, 5.71, 3.31], [7.8, 10.08, 2.71], [5.79, 7.59, 0.86], [10.85, 3.44, 1.64], [10.57, 4.63, 5.58], [7.41, 1.4, 1.99], [7.14, 4.31, 3.49], [2.25, 5.14, 1.18], [10.45, 10.05, 5.37], [1.51, 2.75, 8.63], [2.67, 6.31, 5.31], [4.41, 8.39, 9.9], [2.17, 7.02, 10.58], [3.27, 1.87, 4.79], [3.43, 4.61, 10.07], [9.62, 0.75, 3.34], [0.21, 6.71, 1.13], [2.08, 2.62, 2.69], [1.11, 1.45, 6.35], [3.63, 4.33, 4.05], [7.5, 10.1, 9.23], [1.88, 8.75, 5.89], [10.32, 9.25, 2.51], [9.24, 10.55, 0.54], [9.92, 5.77, 8.02], [7.48, 5.53, 1.23], [5.25, 3.6, 8.6], [0.88, 4.97, 9.84], [0.09, 7.1, 5.02], [8.36, 3.25, 0.65], [10.7, 10.55, 7.98], [4.94, 10.91, 8.74], [3.9, 8.08, 7.14], [9.43, 5.54, 10.52], [6.78, 1.21, 10.16], [0.9, 9.19, 0.22], [8.28, 7.54, 9.22], [6.19, 0.9, 6.86], [5.72, 10.17, 0.04], [4.08, 10.47, 6.23], [1.53, 0.52, 9.67], [2.29, 7.41, 2.67], [3.8, 2.04, 10.07]], "Si": [[0.73, 7.65, 10.95], [0.96, 2.45, 1.56], [8.04, 0.49, 3.2], [9.58, 6.61, 9.35], [3.42, 4.9, 5.53], [4.59, 3.47, 10.06], [2.2, 5.38, 10.69], [7.11, 7.06, 1.59], [3.48, 2.81, 3.47], [6.18, 10.88, 9.79], [1.43, 7.18, 5.96], [5.58, 4.97, 7.8], [2.21, 1.99, 9.89], [10.74, 5.68, 4.38], [7.8, 5.74, 3.91], [7.7, 8.75, 8.34], [3.02, 8.86, 2.91], [8.92, 9.43, 1.74], [4.87, 8.8, 0.29], [7.53, 1.29, 6.06], [3.51, 9.01, 5.86], [9.69, 10.25, 6.76], [1.45, 6.17, 2.14], [4.72, 0.41, 7.26], [4.83, 7.79, 8.43], [2.55, 2.14, 6.22]], "Zr": [[0.61, 4.63, 7.9], [9.49, 4.86, 1.15], [6.48, 3.34, 1.87], [11.07, 1.41, 8.05], [8.71, 4.49, 6.75], [0.05, 10.6, 3.64], [8.43, 1.38, 0.04], [0.16, 10.95, 11.03]]}}, "density": {"method": "The volume that VASP's r²SCAN+rVV10 gave after the learned potential's quench.", "known_error": "It was 4% from the measured density (root mean square) in 45 oxide glasses and dense films.", "g_per_cm3": 3.06}, "thermal_conductivity": {"method": "Calculated by the harmonic theory of Allen and Feldman, in r²SCAN+rVV10 without spin, by our plane-wave PAW DFT code. That relaxed the cell's atoms again at its volume, to 0.003 eV/Å, and found its force constants by perturbation theory, at 500 eV and Γ. They were interpolated to 4×4×4 wavevectors, with the long-ranged forces of the Born charges. A mode's diffusivity sums its couplings to the others by the heat flux, and we gave that sum's delta function a Gaussian's standard deviation of 1.4 meV, which is four spacings of the lower half of the modes. The modes have Bose–Einstein statistics, and the structure is frozen at every temperature. Anharmonicity, the long free paths of sound waves, any electrons' heat and a film's interfaces are left out.", "known_error": "It usually reads low, and it failed its check on films. For about 55 bulk oxide glasses at room temperature, it gave a median 0.8 of the measured value, and 0.65 to 1.1 for eight in ten. About a quarter of those were measured as diffusivities, which we multiplied by our own heat capacities. For 19 oxide and nitride films the median was 0.8 too, but that range was 0.5 to 1.6, and it predicted the changes between one laboratory's films no better than assuming none. In–Zn and In–Ga–Zn oxides read 0.45 to 0.75, and no oxide of Hf or Zr could be checked. Other temperatures are nearly unchecked, and the cold values can be much lower still, as Si₃N₄'s was at 100 K.", "at_300_k_w_per_m_k": 0.797, "along_x_y_and_z_at_300_k_w_per_m_k": [0.814, 0.687, 0.89], "by_temperature_w_per_m_k": {"100 K": 0.412, "150 K": 0.561, "200 K": 0.664, "250 K": 0.739, "300 K": 0.797, "400 K": 0.878, "500 K": 0.93, "600 K": 0.964}}, "dielectric_response": {"method": "Perturbation theory in r²SCAN+rVV10 by our DFT code, on a shifted 2×2×2 mesh, with the ions' part from the harmonic modes at Γ. One soft mode can dominate that part in a cell.", "known_error": "These weren't themselves checked against measurements. In 356 oxide cells both constants were a median 2% above those of a method in VASP, whose static constant erred by about 25% against measured oxides. That one was 1.6 to 1.8 times too high for five of nine films with much La or Zr, and only 0.4 to 0.6 of the four highest measured constants, those of Nb₂O₅, SrTa₂O₆, LaLuO₃ and a bismuth borate.", "electronic_dielectric_constant": 2.71, "static_dielectric_constant": 6.54, "mean_born_charges_e": {"O": -1.83, "Si": 3.42, "Zr": 4.45}}, "run_times": ["r²SCAN+rVV10 relaxation, perturbation theory with a field and Allen–Feldman sums in our DFT code (102 atoms): 304 s on 16 vCPUs (AMD EPYC)."]}